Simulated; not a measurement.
{"formula": "K4AgPu3O12", "space_group": "C2/m", "property": "orbital make-up of the electronic states", "method": {"name": "r²SCAN+U (U = 1 eV on Pu), with Löwdin's projections of the states", "program": "dft", "known_error": "We haven't tested it with a U on an f shell, and without a U another choice of orbitals often changes a share by 10 to 60% of itself, and typically moves a centre by 0.1 eV, or by 0.3 for an early metal's d and 0.7 for a metal's p."}, "notes": ["The DFT code projects the states on free atoms' orbitals, made orthogonal by Löwdin's method, and our own script averages over energy, so counts and shares are approximate.", "A shell's centre is the mean energy of the middle 80% of its filled states, over all its element's atoms, and its marks are the means around their 10% and 90% points. Its count includes its share of the bonds, so a formally empty shell has one too.", "What a shell has below the lowest energy that is counted, as in the 2s bands of N, O and F, is left out, so its count can be short.", "Energies are from the valence-band top, and states are counted down to −12 eV, or −17 for K 3p. A shell may have gaps between its marks, so its centre is a mean and needn't be a level. Weight in a distant band can pull a mark far out, and the centre too.", "The U lowers the filled states of the shell that it acts on and raises the empty ones, so these figures depend on its size.", "In reality the 5f states of Pu are much changed by spin–orbit coupling and by correlation, which are left out, so their figures are only a rough guide.", "The shares of the highest filled and the lowest empty state are means over any states that are degenerate with them. Those within 0.3 eV can differ, since a flatter band nearby can outweigh that state.", "The rest of the states lies in shells that aren't named, such as most elements' outer s, or in no orbital, as between the atoms. Most metals' empty p shells aren't projected on, so their neighbours' counts and shares take in part of that weight.", "The d shell of Pu is wide enough to take in part of the neighbours' states, so its weight in the filled states can be too high.", "The remaining notes are on the crystal's structure and ground state.", "With spin–orbit coupling a gap in r²SCAN+U is usually too narrow, so it needn't be nearer the real one than the gap without.", "r²SCAN+U can choose the wrong magnetic order, or give one to a crystal that really has none.", "With a U, an order of the f orbitals can distort a crystal far more than it really does."], "caution": "The crystal's structure or ground state is in some doubt; see the notes after the results.", "values": {"filled_shells": {"K 3p": {"electrons_per_atom": 6.0, "centre_eV": -12.28, "lower_mark_eV": -12.3, "upper_mark_eV": -12.2}, "Ag 4d": {"electrons_per_atom": 9.8, "centre_eV": -1.74, "lower_mark_eV": -3.7, "upper_mark_eV": -0.5}, "Pu 6d": {"electrons_per_atom": 1.6, "centre_eV": -3.65, "lower_mark_eV": -4.3, "upper_mark_eV": -2.2}, "Pu 5f": {"electrons_per_atom": 4.7, "centre_eV": -2.17, "lower_mark_eV": -3.5, "upper_mark_eV": -0.5}, "O 2p": {"electrons_per_atom": 4.6, "centre_eV": -2.66, "lower_mark_eV": -4.3, "upper_mark_eV": -0.9}}, "shares_within_0.3_eV_of_the_valence_band_top_percent": {"O 2p": 43, "Pu 5f": 35, "Ag 4d": 16, "Pu 6d": 1, "the rest": 5}, "shares_within_0.3_eV_of_the_conduction_band_bottom_percent": {"Pu 5f": 84, "O 2p": 12, "Pu 6d": 1, "the rest": 3}, "shares_of_the_highest_filled_state_percent": {"O 2p": 48, "Pu 5f": 46, "Pu 6d": 1, "the rest": 4}, "shares_of_the_lowest_empty_state_percent": {"Pu 5f": 96, "O 2p": 2, "the rest": 2}, "other_spins_edge_below_the_valence_band_top_eV": 0.01, "other_spins_edge_above_the_conduction_band_bottom_eV": 0.39, "top_and_bottom_have_opposite_spins": false}, "structure": {"cell": {"a": 12.091, "b": 12.092, "c": 8.531, "beta": 90.01}, "sites": [["K", "4i", 0.25, 0, 0.2494], ["K", "4i", 0.2503, 0, 0.7497], ["K", "8j", 0.0002, 0.25, 0.7498], ["Ag", "2a", 0, 0, 0], ["Ag", "2d", 0, 0.5, 0.5], ["Pu", "2b", 0, 0.5, 0], ["Pu", "2c", 0, 0, 0.5], ["Pu", "4e", 0.25, 0.25, 0], ["Pu", "4f", 0.25, 0.25, 0.5], ["O", "4i", 0.0075, 0, 0.2796], ["O", "4i", 0.4933, 0, 0.2205], ["O", "8j", 0.1205, 0.379, 0.0081], ["O", "8j", 0.1209, 0.1206, 0.5086], ["O", "8j", 0.1397, 0.3566, 0.4948], ["O", "8j", 0.1432, 0.1399, 0.9919], ["O", "8j", 0.2499, 0.242, 0.25]], "relaxed_in": "r²SCAN+U (U = 1 eV on Pu)", "starting_structure": "a calculated one from the Alexandria database"}, "ground_state": {"method": "r²SCAN+U", "program": "dft", "energy_above_hull_meV_per_atom": 14, "magnetic_order": "ferromagnetic", "kind_of_order_is_decided_in_this_method": false}, "notes_on_the_results": {"notes": ["The highest energy at which K 3p holds most of the states is −12.18 eV, and the next band begins 6.90 eV above that.", "The remaining notes are on the crystal's structure and ground state.", "The crystal's relaxation began in space group Im-3m with 20 atoms in the primitive cell, and didn't keep that symmetry.", "The ground state's moments on plutonium are the spins alone, without the orbital moments that spin–orbit coupling brings. The real moments on plutonium, and their order, may be quite different, or they may vanish.", "The electrons with a U may settle in several states, and this is the lowest that a search found in this cell.", "The ground state's band edges weren't searched for again with spin–orbit coupling, so its gap with that may be too wide."]}, "run_times": {"this_property": ["r²SCAN+U single point with density of states (40 atoms, 3×3×3 k-mesh, 7×7×7 k-mesh for the density of states, spin-polarised): 4.2 min on 16 vCPUs (AMD EPYC)."]}}